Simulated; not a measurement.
{"formula": "La3Fe7Ga2", "space_group": "R-3m", "property": "relaxed structure and formation energy", "method": {"name": "r²SCAN", "program": "dft", "known_error": "On magnetic metals in our tests, it missed measured formation enthalpies by 0.08 eV per atom and volumes by 2% on average. Its competing phases and elements may have used any of our builds. Put on one zero, their energies agreed within 0.13 meV per atom in nine of ten, but about one magnetic run in fifty ended in another state."}, "notes": ["The hull is built from a list of measured and predicted phases of these elements, in the same method. Most of those were relaxed by a learned potential and then loosely by DFT, which in a few left the potential's cell as it was.", "In our tests the cohesive energies of 22 transition metals missed by 0.4 eV per atom on average, and a compound carries its elements' errors in proportion.", "The states at the Fermi level are averaged over about 0.1 eV.", "A label such as La1 counts that element's sites, in the structure's order.", "The formation energy is relative to double hcp La, ferromagnetic bcc Fe and α-Ga.", "Our list of phases has no other structure of this formula, so none was compared.", "r²SCAN puts the magnetic metals Cr, Fe and Co too low in energy beside many of their compounds, so one that has been made can seem unstable, most of all where that element is among its competing phases. In our tests, the formation energies of CoSb, Co₂P, Zr₂Co, HfCo₂, FeGe, FeSi and Cr₃Si lay about 0.1 to 0.2 eV per atom above measured ones, but those of Pt's alloys with Cr or Fe (CrPt₃, FePt, FePt₃ and Fe₃Pt) lay about as far below.", "r²SCAN can give a metal moments that are too large, or that the real one lacks, and can choose the wrong order."], "caution": "Some of these results are doubtful; see the notes after them.", "structure": {"cell": {"a": 5.356, "c": 25.332}, "sites": [["La", "3a", 0, 0, 0], ["La", "6c", 0, 0, 0.1408], ["Fe", "3b", 0, 0, 0.5], ["Fe", "18h", 0.1565, 0.8435, 0.4142], ["Ga", "6c", 0, 0, 0.3291]], "relaxed_in": "r²SCAN", "before_relaxation": {"source": "a guess, made by putting other elements into a structure that a learned potential had relaxed, and scaling its cell", "space_group": "R-3m", "cell": {"a": 5.513, "c": 22.902}, "sites": [["La", "3a", 0, 0, 0], ["La", "6c", 0, 0, 0.146], ["Fe", "3b", 0, 0, 0.5], ["Fe", "18h", 0.1629, 0.8371, 0.3979], ["Ga", "6c", 0, 0, 0.33]]}}, "values": {"formation_energy_eV_per_atom": -0.007, "energy_above_hull_meV_per_atom": 236, "cohesive_energy_eV_per_atom": 4.18, "band_gap_eV": 0.0, "states_at_fermi_level_per_eV_per_atom": 0.61, "unenhanced_sommerfeld_coefficient_mJ_per_K2_per_mol_of_atoms": 1.45, "density_g_per_cm3": 7.5, "volume_Å3_per_atom": 17.48, "magnetic_order": "antiferromagnetic", "kind_of_order_is_decided_in_this_method": true, "net_moment_μB_per_formula_unit": 0.0, "dimensions_of_bonding": 3, "is_polar": false, "nearest_neighbours_Å": {"Fe–Fe": 2.51, "Fe–Ga": 2.54, "La–Fe": 3.08, "La–Ga": 3.09}, "neighbours": {"La1": "6 Ga at 3.09 Å, 12 Fe at 3.37 Å and 2 La at 3.57 Å", "La2": "12 Fe (6 at 3.08, 3 at 3.16 and 3 at 3.27 Å) and 4 La (3 at 3.36 and 1 at 3.57 Å)", "Fe1": "6 Fe at 2.61 Å and 6 La at 3.16 Å [icosahedron]", "Fe2": "5 Fe (2 at 2.51, 1 at 2.61 and 2 at 2.84 Å), 2 Ga at 2.54 and 2.60 Å and 5 La (2 at 3.08, 1 at 3.27 and 2 at 3.37 Å) [icosahedron]", "Ga": "6 Fe (3 at 2.54 and 3 at 2.60 Å), 3 La at 3.09 Å and 3 Ga at 3.10 Å"}, "lowest_mixture_of_other_formulas": [{"formula": "Fe", "share_of_atoms": 0.583}, {"formula": "La5Ga3", "space_group": "P4/ncc", "share_of_atoms": 0.333, "formation_energy_eV_per_atom": -0.557, "structure_is_from": "the Materials Project"}, {"formula": "LaGa", "space_group": "Cmcm", "share_of_atoms": 0.083, "formation_energy_eV_per_atom": -0.69, "structure_is_from": "the Materials Project"}], "energy_above_that_mixture_meV_per_atom": 236}, "notes_on_the_results": {"notes": ["DFT reaches this structure both by itself and after a learned potential has taken the relaxation's first steps. No distortion of lower symmetry was looked for, except any that an order of spins or orbitals brings, so the crystal may be unstable against one.", "The crystal's relaxation moved far from the starting structure."]}, "run_times": {"relaxation_and_ground_state": ["The learned potential PET-OMat, first guess at the structure, which DFT may not use (12 atoms): 8 s on 4 vCPUs (Intel Xeon).", "r²SCAN single point, 4 runs (12 atoms, spin-polarised): from 22 s (49 k-points) to 78 s (245 k-points, light settings) on 4 vCPUs (AMD EPYC), summing to 3.0 min.", "r²SCAN relaxation, 7 runs (spin-polarised): from 10 s (12 atoms, 108 k-points, 7 steps) to 2.3 min (24 atoms, 96 k-points, 7 steps) on 16 vCPUs (AMD EPYC), summing to 4.2 min.", "r²SCAN single point, 6 runs (12 atoms, light settings): from 13 s (256 k-points) to 40 s (256 k-points, spin-polarised) on 4 vCPUs (AMD EPYC), summing to 2.6 min.", "r²SCAN single point, 23 runs (spin-polarised): from 10 s to 59 s (both of those: 24 atoms, 128 k-points, light settings) on 16 vCPUs, summing to 11 min.", "r²SCAN single point with band energies (24 atoms, 256 k-points, bands at 88 k-points, spin-polarised): 71 s on 16 vCPUs (AMD EPYC).", "Together these used 4.8 vCPU-hours."]}}